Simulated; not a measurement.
{"material": "amorphous Ti₀.₉B₀.₁O₁.₉₅ on GaN", "family": "amorphous insulators on GaN and silicon carbide", "design": {"channel": "GaN", "host": "Ti", "guest": "B", "share": 0.1, "nitrogen": 0}, "what": "one periodic stack of amorphous Ti₀.₉B₀.₁O₁.₉₅ and GaN(0001), with two interfaces", "formula": "Ga120Ti34B4H18N120O83", "method": "Quenched from the melt with the learned potential PET-MAD, and partly relaxed in r²SCAN with the channel's inner planes held. The barriers use this stack's line-up, HSE06 edges for the channel, and dielectric-dependent PBE0 edges for the vibrating glass. The channel is two mirrored halves, whose backs are capped with hydrogen and face each other across a gap.", "check_against_measurements": {"summary": "Barriers for holes were compared with 18 photoemission values from three groups, mostly of simple oxides on GaN. A change of insulator within one group's values was 0.63 eV off, against 1.03 eV for predicting no change, but among the metal oxides alone it was hardly better than predicting no change. Barriers for electrons failed the same check (1.6 eV off, no better than no change), and oxynitrides, the interface's own dipole and the other properties are unchecked.", "properties": {"barrier for holes": {"bar": "missed, with an error in a change of 0.63 eV, where 0.5 was allowed and predicting no change gives 1.03", "least_change_taken_as_resolved": "0.65 eV"}}, "failed": {"barrier for electrons": "an error in a change of 1.63 eV, against a bar of 0.50 and 1.60 for predicting no change"}}, "known_limit": "Against 12 measured cases on GaN and SiC, ten of this method's conduction edges were within about 0.8 eV, as often high as low. MgO's was about 3 eV too low, and that of an oxide of Al and Ti 1.5 eV too high. So a change in the barrier for electrons between insulators was no better than predicting none.", "caveats": ["By our own rule, a cell is partly crystallised if its cations' strongest Bragg peak is over half a perfect crystal's. Glassy ones have 0.15 to 0.4 of it, and some lie between.", "The hybrid's gaps of these glasses can miss those of real films by about 2 eV either way. Silica's is 9.9 eV against a measured 8.9 (Afanas'ev and Stesmans, 2000), and MgO's barriers on GaN are 2.3 eV for holes and 0.1 for electrons, against a measured 1.2 and 2.8 (Supardan and colleagues, 2019)."], "against_photoemission": "This very pair wasn't compared. In the check's TiO₂ on GaN, the insulator's conduction edge over the channel's valence edge is 0.53 eV above one group's measured value, and the barrier for holes is 0.34 eV above one group's measured value. This design may miss by another amount.", "quench_ps": 13.8, "partly_crystallised": false, "strongest_bragg_peak_of_the_cations": 0.2, "barriers_ev": {"electrons": 0.423, "holes": 1.09}, "r2scan_gap_at_one_k_point_ev": 2.289, "largest_force_left_ev_angstrom": 0.099, "structure_from_learned_potential": {"lattice_angstrom": [[9.567, 5.524, 0.0], [-9.567, 5.524, 0.0], [0.0, 0.0, 45.933]], "sites_fractional": [["Ga", 0.9987, 0.5017, 0.6084], ["Ga", 0.1637, 0.8336, 0.6106], ["Ga", 0.0004, 0.0071, 0.6108], ["Ga", 0.1674, 0.3373, 0.6095], ["Ga", 0.3301, 0.669, 0.6103], ["Ga", 0.3294, 0.1664, 0.6109], ["Ga", 0.4984, 0.5047, 0.6096], ["Ga", 0.6629, 0.8349, 0.6098], ["Ga", 0.4925, 0.9979, 0.6121], ["Ga", 0.6687, 0.3356, 0.611], ["Ga", 0.831, 0.6676, 0.6108], ["Ga", 0.8304, 0.1651, 0.6136], ["N", 0.1659, 0.67, 0.5958], ["N", 0.3303, 0.0012, 0.5967], ["N", 0.1675, 0.1705, 0.5959], ["N", 0.3314, 0.5045, 0.5957], ["N", 0.4958, 0.8349, 0.5964], ["N", 0.4989, 0.3348, 0.5983], ["N", 0.6664, 0.6702, 0.5966], ["N", 0.8312, 0.0012, 0.5973], ["N", 0.6628, 0.1641, 0.5986], ["N", 0.8324, 0.5022, 0.5957], ["N", 0.9979, 0.8372, 0.598], ["N", 0.9958, 0.3308, 0.5975], ["Ga", 0.1673, 0.6676, 0.5538], ["Ga", 0.3334, 0.0, 0.5544], ["Ga", 0.167, 0.167, 0.554], ["Ga", 0.333, 0.5008, 0.5538], ["Ga", 0.4991, 0.8336, 0.5543], ["Ga", 0.4998, 0.3332, 0.5548], ["Ga", 0.667, 0.6674, 0.5542], ["Ga", 0.8332, 0.0006, 0.5547], ["Ga", 0.6663, 0.1657, 0.5553], ["Ga", 0.8331, 0.5004, 0.5539], ["Ga", 0.9998, 0.834, 0.5548], ["Ga", 0.999, 0.3321, 0.5546], ["N", 0.0, 0.5, 0.5404], ["N", 0.1667, 0.8333, 0.5404], ["N", 0.0, 0.0, 0.5404], ["N", 0.1667, 0.3333, 0.5404], ["N", 0.3333, 0.6667, 0.5404], ["N", 0.3333, 0.1667, 0.5404], ["N", 0.5, 0.5, 0.5404], ["N", 0.6667, 0.8333, 0.5404], ["N", 0.5, 0.0, 0.5404], ["N", 0.6667, 0.3333, 0.5404], ["N", 0.8333, 0.6667, 0.5404], ["N", 0.8333, 0.1667, 0.5404], ["Ga", 0.0, 0.5, 0.4978], ["Ga", 0.1667, 0.8333, 0.4978], ["Ga", 0.0, 0.0, 0.4978], ["Ga", 0.1667, 0.3333, 0.4978], ["Ga", 0.3333, 0.6667, 0.4978], ["Ga", 0.3333, 0.1667, 0.4978], ["Ga", 0.5, 0.5, 0.4978], ["Ga", 0.6667, 0.8333, 0.4978], ["Ga", 0.5, 0.0, 0.4978], ["Ga", 0.6667, 0.3333, 0.4978], ["Ga", 0.8333, 0.6667, 0.4978], ["Ga", 0.8333, 0.1667, 0.4978], ["N", 0.1667, 0.6667, 0.4838], ["N", 0.3333, 1.0, 0.4838], ["N", 0.1667, 0.1667, 0.4838], ["N", 0.3333, 0.5, 0.4838], ["N", 0.5, 0.8333, 0.4838], ["N", 0.5, 0.3333, 0.4838], ["N", 0.6667, 0.6667, 0.4838], ["N", 0.8333, 1.0, 0.4838], ["N", 0.6667, 0.1667, 0.4838], ["N", 0.8333, 0.5, 0.4838], ["N", 0.0, 0.8333, 0.4838], ["N", 1.0, 0.3333, 0.4838], ["Ga", 0.1667, 0.6667, 0.4412], ["Ga", 0.3333, 1.0, 0.4412], ["Ga", 0.1667, 0.1667, 0.4412], ["Ga", 0.3333, 0.5, 0.4412], ["Ga", 0.5, 0.8333, 0.4412], ["Ga", 0.5, 0.3333, 0.4412], ["Ga", 0.6667, 0.6667, 0.4412], ["Ga", 0.8333, 1.0, 0.4412], ["Ga", 0.6667, 0.1667, 0.4412], ["Ga", 0.8333, 0.5, 0.4412], ["Ga", 0.0, 0.8333, 0.4412], ["Ga", 1.0, 0.3333, 0.4412], ["N", 0.0, 0.5, 0.4273], ["N", 0.1667, 0.8333, 0.4273], ["N", 0.0, 0.0, 0.4273], ["N", 0.1667, 0.3333, 0.4273], ["N", 0.3333, 0.6667, 0.4273], ["N", 0.3333, 0.1667, 0.4273], ["N", 0.5, 0.5, 0.4273], ["N", 0.6667, 0.8333, 0.4273], ["N", 0.5, 0.0, 0.4273], ["N", 0.6667, 0.3333, 0.4273], ["N", 0.8333, 0.6667, 0.4273], ["N", 0.8333, 0.1667, 0.4273], ["Ga", 0.0, 0.5, 0.3847], ["Ga", 0.1667, 0.8333, 0.3847], ["Ga", 0.0, 0.0, 0.3847], ["Ga", 0.1667, 0.3333, 0.3847], ["Ga", 0.3333, 0.6667, 0.3847], ["Ga", 0.3333, 0.1667, 0.3847], ["Ga", 0.5, 0.5, 0.3847], ["Ga", 0.6667, 0.8333, 0.3847], ["Ga", 0.5, 0.0, 0.3847], ["Ga", 0.6667, 0.3333, 0.3847], ["Ga", 0.8333, 0.6667, 0.3847], ["Ga", 0.8333, 0.1667, 0.3847], ["N", 0.1667, 0.6667, 0.3707], ["N", 0.3333, 1.0, 0.3707], ["N", 0.1667, 0.1667, 0.3707], ["N", 0.3333, 0.5, 0.3707], ["N", 0.5, 0.8333, 0.3707], ["N", 0.5, 0.3333, 0.3707], ["N", 0.6667, 0.6667, 0.3707], ["N", 0.8333, 1.0, 0.3707], ["N", 0.6667, 0.1667, 0.3707], ["N", 0.8333, 0.5, 0.3707], ["N", 0.0, 0.8333, 0.3707], ["N", 1.0, 0.3333, 0.3707], ["H", 0.3333, 1.0, 0.3485], ["H", 0.1667, 0.1667, 0.3485], ["H", 0.3333, 0.5, 0.3485], ["H", 0.5, 0.8333, 0.3485], ["H", 0.6667, 0.6667, 0.3485], ["H", 0.6667, 0.1667, 0.3485], ["H", 0.8333, 0.5, 0.3485], ["H", 0.0, 0.8333, 0.3485], ["H", 1.0, 0.3333, 0.3485], ["Ga", 0.997, 0.4975, 0.0006], ["Ga", 0.1652, 0.8283, 0.0013], ["Ga", 0.0003, 0.0006, 0.0011], ["Ga", 0.1648, 0.3323, 0.0028], ["Ga", 0.3283, 0.6617, 0.9997], ["Ga", 0.33, 0.1663, 0.0001], ["Ga", 0.4955, 0.4987, 0.9989], ["Ga", 0.6673, 0.8346, 0.9999], ["Ga", 0.4985, 0.9991, 0.0006], ["Ga", 0.6633, 0.3303, 0.9997], ["Ga", 0.8327, 0.6663, 0.9977], ["Ga", 0.8312, 0.1638, 0.9998], ["N", 0.164, 0.6614, 0.0154], ["N", 0.331, 0.9993, 0.0138], ["N", 0.1669, 0.1666, 0.0151], ["N", 0.3315, 0.4991, 0.015], ["N", 0.4964, 0.8302, 0.0132], ["N", 0.4975, 0.3335, 0.0137], ["N", 0.6652, 0.6653, 0.0125], ["N", 0.8335, 0.9998, 0.0148], ["N", 0.6656, 0.1649, 0.0141], ["N", 0.8296, 0.4986, 0.013], ["N", 0.9985, 0.8315, 0.0136], ["N", 0.9961, 0.3307, 0.0147], ["Ga", 0.1667, 0.6656, 0.057], ["Ga", 0.3331, 0.0001, 0.0564], ["Ga", 0.167, 0.1665, 0.0571], ["Ga", 0.3338, 0.5005, 0.0568], ["Ga", 0.4994, 0.8326, 0.056], ["Ga", 0.4997, 0.3337, 0.0561], ["Ga", 0.6668, 0.6664, 0.0556], ["Ga", 0.8335, 0.0003, 0.0566], ["Ga", 0.667, 0.1667, 0.0564], ["Ga", 0.8329, 0.5001, 0.0559], ["Ga", 0.9994, 0.8327, 0.0562], ["Ga", 0.9992, 0.333, 0.0568], ["N", 0.0, 0.5, 0.0705], ["N", 0.1667, 0.8333, 0.0705], ["N", 0.0, 0.0, 0.0705], ["N", 0.1667, 0.3333, 0.0705], ["N", 0.3333, 0.6667, 0.0705], ["N", 0.3333, 0.1667, 0.0705], ["N", 0.5, 0.5, 0.0705], ["N", 0.6667, 0.8333, 0.0705], ["N", 0.5, 0.0, 0.0705], ["N", 0.6667, 0.3333, 0.0705], ["N", 0.8333, 0.6667, 0.0705], ["N", 0.8333, 0.1667, 0.0705], ["Ga", 0.0, 0.5, 0.1131], ["Ga", 0.1667, 0.8333, 0.1131], ["Ga", 0.0, 0.0, 0.1131], ["Ga", 0.1667, 0.3333, 0.1131], ["Ga", 0.3333, 0.6667, 0.1131], ["Ga", 0.3333, 0.1667, 0.1131], ["Ga", 0.5, 0.5, 0.1131], ["Ga", 0.6667, 0.8333, 0.1131], ["Ga", 0.5, 0.0, 0.1131], ["Ga", 0.6667, 0.3333, 0.1131], ["Ga", 0.8333, 0.6667, 0.1131], ["Ga", 0.8333, 0.1667, 0.1131], ["N", 0.1667, 0.6667, 0.127], ["N", 0.3333, 1.0, 0.127], ["N", 0.1667, 0.1667, 0.127], ["N", 0.3333, 0.5, 0.127], ["N", 0.5, 0.8333, 0.127], ["N", 0.5, 0.3333, 0.127], ["N", 0.6667, 0.6667, 0.127], ["N", 0.8333, 1.0, 0.127], ["N", 0.6667, 0.1667, 0.127], ["N", 0.8333, 0.5, 0.127], ["N", 0.0, 0.8333, 0.127], ["N", 1.0, 0.3333, 0.127], ["Ga", 0.1667, 0.6667, 0.1696], ["Ga", 0.3333, 1.0, 0.1696], ["Ga", 0.1667, 0.1667, 0.1696], ["Ga", 0.3333, 0.5, 0.1696], ["Ga", 0.5, 0.8333, 0.1696], ["Ga", 0.5, 0.3333, 0.1696], ["Ga", 0.6667, 0.6667, 0.1696], ["Ga", 0.8333, 1.0, 0.1696], ["Ga", 0.6667, 0.1667, 0.1696], ["Ga", 0.8333, 0.5, 0.1696], ["Ga", 0.0, 0.8333, 0.1696], ["Ga", 1.0, 0.3333, 0.1696], ["N", 0.0, 0.5, 0.1836], ["N", 0.1667, 0.8333, 0.1836], ["N", 0.0, 0.0, 0.1836], ["N", 0.1667, 0.3333, 0.1836], ["N", 0.3333, 0.6667, 0.1836], ["N", 0.3333, 0.1667, 0.1836], ["N", 0.5, 0.5, 0.1836], ["N", 0.6667, 0.8333, 0.1836], ["N", 0.5, 0.0, 0.1836], ["N", 0.6667, 0.3333, 0.1836], ["N", 0.8333, 0.6667, 0.1836], ["N", 0.8333, 0.1667, 0.1836], ["Ga", 0.0, 0.5, 0.2262], ["Ga", 0.1667, 0.8333, 0.2262], ["Ga", 0.0, 0.0, 0.2262], ["Ga", 0.1667, 0.3333, 0.2262], ["Ga", 0.3333, 0.6667, 0.2262], ["Ga", 0.3333, 0.1667, 0.2262], ["Ga", 0.5, 0.5, 0.2262], ["Ga", 0.6667, 0.8333, 0.2262], ["Ga", 0.5, 0.0, 0.2262], ["Ga", 0.6667, 0.3333, 0.2262], ["Ga", 0.8333, 0.6667, 0.2262], ["Ga", 0.8333, 0.1667, 0.2262], ["N", 0.1667, 0.6667, 0.2401], ["N", 0.3333, 1.0, 0.2401], ["N", 0.1667, 0.1667, 0.2401], ["N", 0.3333, 0.5, 0.2401], ["N", 0.5, 0.8333, 0.2401], ["N", 0.5, 0.3333, 0.2401], ["N", 0.6667, 0.6667, 0.2401], ["N", 0.8333, 1.0, 0.2401], ["N", 0.6667, 0.1667, 0.2401], ["N", 0.8333, 0.5, 0.2401], ["N", 0.0, 0.8333, 0.2401], ["N", 1.0, 0.3333, 0.2401], ["H", 0.3333, 1.0, 0.2623], ["H", 0.1667, 0.1667, 0.2623], ["H", 0.3333, 0.5, 0.2623], ["H", 0.5, 0.8333, 0.2623], ["H", 0.6667, 0.6667, 0.2623], ["H", 0.6667, 0.1667, 0.2623], ["H", 0.8333, 0.5, 0.2623], ["H", 0.0, 0.8333, 0.2623], ["H", 1.0, 0.3333, 0.2623], ["O", 0.4471, 0.9644, 0.6525], ["O", 0.1091, 0.2589, 0.7573], ["O", 0.829, 0.1558, 0.6538], ["Ti", 0.5093, 0.8473, 0.6722], ["O", 0.2739, 0.0745, 0.796], ["O", 0.8493, 0.1734, 0.9596], ["Ti", 0.7777, 0.505, 0.673], ["Ti", 0.8891, 0.7317, 0.9217], ["O", 0.8155, 0.6489, 0.6505], ["Ti", 0.3556, 0.5094, 0.673], ["O", 0.0643, 0.0025, 0.7605], ["O", 0.0212, 0.0255, 0.9617], ["Ti", 0.0171, 0.3237, 0.94], ["Ti", 0.6972, 0.0817, 0.7906], ["O", 0.1599, 0.3306, 0.9618], ["O", 0.6183, 0.9899, 0.6989], ["O", 0.3218, 0.1636, 0.959], ["Ti", 0.4909, 0.9271, 0.9263], ["Ti", 0.3799, 0.874, 0.8339], ["Ti", 0.1941, 0.8956, 0.7784], ["O", 0.1675, 0.8277, 0.6514], ["O", 0.8117, 0.0133, 0.7815], ["O", 0.475, 0.6835, 0.6969], ["B", 0.9111, 0.6671, 0.8047], ["O", 0.1054, 0.419, 0.8109], ["Ti", 0.1947, 0.3304, 0.8244], ["O", 0.864, 0.8786, 0.917], ["O", 0.6279, 0.3011, 0.9606], ["O", 0.3055, 0.9593, 0.7463], ["O", 0.7643, 0.613, 0.8946], ["O", 0.4616, 0.1381, 0.698], ["Ti", 0.2335, 0.8921, 0.8982], ["O", 0.3727, 0.7878, 0.7406], ["Ti", 0.637, 0.7954, 0.802], ["O", 0.0688, 0.136, 0.8162], ["O", 0.0271, 0.4533, 0.7509], ["O", 0.5655, 0.3308, 0.8168], ["O", 0.1848, 0.5191, 0.6957], ["O", 0.1499, 0.0242, 0.6967], ["O", 0.8632, 0.9742, 0.7083], ["O", 0.1323, 0.7333, 0.7483], ["O", 0.4578, 0.4983, 0.96], ["O", 0.2549, 0.884, 0.8603], ["O", 0.6637, 0.9843, 0.9118], ["O", 0.2722, 0.8224, 0.8019], ["Ti", 0.1505, 0.6481, 0.9389], ["Ti", 0.4504, 0.684, 0.7377], ["Ti", 0.142, 0.1299, 0.9327], ["O", 0.2556, 0.8236, 0.7007], ["O", 0.9952, 0.8071, 0.7968], ["O", 0.9942, 0.1659, 0.9184], ["Ti", 0.4084, 0.1724, 0.8255], ["O", 0.8416, 0.6701, 0.9579], ["B", 0.2731, 0.8288, 0.7326], ["O", 0.0042, 0.4846, 0.9603], ["O", 0.5219, 0.6205, 0.8183], ["O", 0.8135, 0.2668, 0.7987], ["O", 0.3064, 0.6348, 0.9593], ["O", 0.5964, 0.7456, 0.7642], ["O", 0.4856, 0.5358, 0.6484], ["O", 0.6476, 0.7261, 0.8717], ["Ti", 0.4681, 0.3009, 0.71], ["Ti", 0.3976, 0.342, 0.8846], ["O", 0.0604, 0.7299, 0.9112], ["O", 0.334, 0.1992, 0.8583], ["Ti", 0.8086, 0.9958, 0.9342], ["O", 0.6025, 0.2951, 0.7394], ["O", 0.2979, 0.131, 0.6511], ["O", 0.3252, 0.6729, 0.6521], ["O", 0.0467, 0.2355, 0.6989], ["B", 0.6699, 0.4198, 0.7541], ["O", 0.5727, 0.9136, 0.8117], ["Ti", 0.9484, 0.9751, 0.7978], ["O", 0.3313, 0.3389, 0.8005], ["Ti", 0.9579, 0.6181, 0.7339], ["O", 0.2047, 0.3525, 0.6492], ["O", 0.9544, 0.5668, 0.6965], ["O", 0.606, 0.0676, 0.7581], ["O", 0.6349, 0.8536, 0.6491], ["O", 0.2957, 0.4233, 0.8559], ["O", 0.1671, 0.7811, 0.9634], ["Ti", 0.4577, 0.6205, 0.8629], ["O", 0.0225, 0.0657, 0.6494], ["O", 0.5573, 0.4917, 0.8651], ["O", 0.6276, 0.459, 0.6975], ["O", 0.4882, 0.0682, 0.8313], ["O", 0.2712, 0.3097, 0.915], ["Ti", 0.1322, 0.3933, 0.7312], ["O", 0.8122, 0.4908, 0.7567], ["Ti", 0.2281, 0.2004, 0.7701], ["Ti", 0.9711, 0.4313, 0.7905], ["O", 0.4342, 0.0397, 0.909], ["O", 0.9153, 0.755, 0.7261], ["O", 0.7949, 0.2344, 0.7125], ["O", 0.3141, 0.7828, 0.914], ["O", 0.4208, 0.5728, 0.9025], ["O", 0.494, 0.0127, 0.9603], ["Ti", 0.6129, 0.1336, 0.7217], ["O", 0.1711, 0.0153, 0.9097], ["O", 0.3387, 0.3499, 0.6928], ["O", 0.3124, 0.508, 0.7439], ["O", 0.4009, 0.7412, 0.8535], ["O", 0.7056, 0.3568, 0.6501], ["Ti", 0.1455, 0.6349, 0.6744], ["O", 0.3471, 0.2459, 0.7424], ["O", 0.5041, 0.3057, 0.9088], ["O", 0.1369, 0.4762, 0.9182], ["O", 0.6897, 0.8783, 0.9612], ["O", 0.5926, 0.4733, 0.7659], ["O", 0.771, 0.6101, 0.8102], ["B", 0.6663, 0.6153, 0.8777], ["Ti", 0.5844, 0.4943, 0.8051], ["Ti", 0.3283, 0.4927, 0.9359], ["O", 0.9706, 0.5836, 0.8056], ["Ti", 0.2877, 0.9818, 0.6736], ["O", 0.8078, 0.8579, 0.8203], ["Ti", 0.1532, 0.1876, 0.6726], ["Ti", 0.8423, 0.1212, 0.6906], ["O", 0.0282, 0.5281, 0.6475], ["Ti", 0.9941, 0.9413, 0.7214], ["Ti", 0.4819, 0.1921, 0.9389]]}, "structure_after_r2scan": {"lattice_angstrom": [[9.567, 5.524, 0.0], [-9.567, 5.524, 0.0], [0.0, 0.0, 45.933]], "sites_fractional": [["Ga", 0.0017, 0.5022, 0.6087], ["Ga", 0.1662, 0.8337, 0.6108], ["Ga", 0.0028, 0.0072, 0.6109], ["Ga", 0.1708, 0.3374, 0.6097], ["Ga", 0.333, 0.6696, 0.6104], ["Ga", 0.3323, 0.1662, 0.6107], ["Ga", 0.5012, 0.505, 0.6095], ["Ga", 0.6657, 0.8353, 0.6097], ["Ga", 0.4956, 0.9984, 0.612], ["Ga", 0.6722, 0.3367, 0.6116], ["Ga", 0.8336, 0.6678, 0.6109], ["Ga", 0.8337, 0.166, 0.6132], ["N", 0.1687, 0.6706, 0.5959], ["N", 0.3327, 0.0008, 0.5967], ["N", 0.1701, 0.1707, 0.5959], ["N", 0.3344, 0.5051, 0.5958], ["N", 0.4985, 0.8354, 0.5964], ["N", 0.5019, 0.3351, 0.5984], ["N", 0.6693, 0.6707, 0.5965], ["N", 0.834, 0.0018, 0.5972], ["N", 0.6657, 0.1652, 0.5987], ["N", 0.8353, 0.5028, 0.5959], ["N", 0.0006, 0.8375, 0.598], ["N", 0.9994, 0.3318, 0.5975], ["Ga", 0.1675, 0.6677, 0.5539], ["Ga", 0.3335, 1.0, 0.5544], ["Ga", 0.1673, 0.1671, 0.554], ["Ga", 0.3332, 0.5009, 0.5539], ["Ga", 0.4994, 0.8337, 0.5543], ["Ga", 0.5003, 0.3332, 0.5549], ["Ga", 0.6675, 0.6676, 0.5542], ["Ga", 0.8337, 0.0007, 0.5547], ["Ga", 0.6666, 0.166, 0.5554], ["Ga", 0.8334, 0.5004, 0.554], ["Ga", 0.0001, 0.834, 0.5549], ["Ga", 0.9995, 0.3324, 0.5546], ["N", 0.0, 0.5, 0.5404], ["N", 0.1667, 0.8333, 0.5404], ["N", 0.0, 0.0, 0.5404], ["N", 0.1667, 0.3333, 0.5404], ["N", 0.3333, 0.6667, 0.5404], ["N", 0.3333, 0.1667, 0.5404], ["N", 0.5, 0.5, 0.5404], ["N", 0.6667, 0.8333, 0.5404], ["N", 0.5, 0.0, 0.5404], ["N", 0.6667, 0.3333, 0.5404], ["N", 0.8333, 0.6667, 0.5404], ["N", 0.8333, 0.1667, 0.5404], ["Ga", 0.0, 0.5, 0.4978], ["Ga", 0.1667, 0.8333, 0.4978], ["Ga", 0.0, 0.0, 0.4978], ["Ga", 0.1667, 0.3333, 0.4978], ["Ga", 0.3333, 0.6667, 0.4978], ["Ga", 0.3333, 0.1667, 0.4978], ["Ga", 0.5, 0.5, 0.4978], ["Ga", 0.6667, 0.8333, 0.4978], ["Ga", 0.5, 0.0, 0.4978], ["Ga", 0.6667, 0.3333, 0.4978], ["Ga", 0.8333, 0.6667, 0.4978], ["Ga", 0.8333, 0.1667, 0.4978], ["N", 0.1667, 0.6667, 0.4838], ["N", 0.3333, 1.0, 0.4838], ["N", 0.1667, 0.1667, 0.4838], ["N", 0.3333, 0.5, 0.4838], ["N", 0.5, 0.8333, 0.4838], ["N", 0.5, 0.3333, 0.4838], ["N", 0.6667, 0.6667, 0.4838], ["N", 0.8333, 1.0, 0.4838], ["N", 0.6667, 0.1667, 0.4838], ["N", 0.8333, 0.5, 0.4838], ["N", 0.0, 0.8333, 0.4838], ["N", 1.0, 0.3333, 0.4838], ["Ga", 0.1667, 0.6667, 0.4412], ["Ga", 0.3333, 1.0, 0.4412], ["Ga", 0.1667, 0.1667, 0.4412], ["Ga", 0.3333, 0.5, 0.4412], ["Ga", 0.5, 0.8333, 0.4412], ["Ga", 0.5, 0.3333, 0.4412], ["Ga", 0.6667, 0.6667, 0.4412], ["Ga", 0.8333, 1.0, 0.4412], ["Ga", 0.6667, 0.1667, 0.4412], ["Ga", 0.8333, 0.5, 0.4412], ["Ga", 0.0, 0.8333, 0.4412], ["Ga", 1.0, 0.3333, 0.4412], ["N", 0.0, 0.5, 0.4273], ["N", 0.1667, 0.8333, 0.4273], ["N", 0.0, 0.0, 0.4273], ["N", 0.1667, 0.3333, 0.4273], ["N", 0.3333, 0.6667, 0.4273], ["N", 0.3333, 0.1667, 0.4273], ["N", 0.5, 0.5, 0.4273], ["N", 0.6667, 0.8333, 0.4273], ["N", 0.5, 0.0, 0.4273], ["N", 0.6667, 0.3333, 0.4273], ["N", 0.8333, 0.6667, 0.4273], ["N", 0.8333, 0.1667, 0.4273], ["Ga", 0.0, 0.5, 0.3847], ["Ga", 0.1667, 0.8333, 0.3847], ["Ga", 0.0, 0.0, 0.3847], ["Ga", 0.1667, 0.3333, 0.3847], ["Ga", 0.3333, 0.6667, 0.3847], ["Ga", 0.3333, 0.1667, 0.3847], ["Ga", 0.5, 0.5, 0.3847], ["Ga", 0.6667, 0.8333, 0.3847], ["Ga", 0.5, 0.0, 0.3847], ["Ga", 0.6667, 0.3333, 0.3847], ["Ga", 0.8333, 0.6667, 0.3847], ["Ga", 0.8333, 0.1667, 0.3847], ["N", 0.1667, 0.6667, 0.3707], ["N", 0.3333, 1.0, 0.3707], ["N", 0.1667, 0.1667, 0.3707], ["N", 0.3333, 0.5, 0.3707], ["N", 0.5, 0.8333, 0.3707], ["N", 0.5, 0.3333, 0.3707], ["N", 0.6667, 0.6667, 0.3707], ["N", 0.8333, 1.0, 0.3707], ["N", 0.6667, 0.1667, 0.3707], ["N", 0.8333, 0.5, 0.3707], ["N", 0.0, 0.8333, 0.3707], ["N", 1.0, 0.3333, 0.3707], ["H", 0.3333, 1.0, 0.3485], ["H", 0.1667, 0.1667, 0.3485], ["H", 0.3333, 0.5, 0.3485], ["H", 0.5, 0.8333, 0.3485], ["H", 0.6667, 0.6667, 0.3485], ["H", 0.6667, 0.1667, 0.3485], ["H", 0.8333, 0.5, 0.3485], ["H", 0.0, 0.8333, 0.3485], ["H", 1.0, 0.3333, 0.3485], ["Ga", 0.9984, 0.4963, 0.0005], ["Ga", 0.167, 0.8271, 0.0011], ["Ga", 0.0018, 0.9999, 0.0012], ["Ga", 0.1666, 0.3319, 0.0028], ["Ga", 0.3301, 0.6608, 0.9998], ["Ga", 0.3313, 0.1655, 0.9999], ["Ga", 0.4969, 0.4978, 0.9994], ["Ga", 0.6689, 0.8349, 0.9997], ["Ga", 0.5, 0.9991, 0.0002], ["Ga", 0.6637, 0.3295, 0.9995], ["Ga", 0.8341, 0.6658, 0.9981], ["Ga", 0.8334, 0.1639, 0.9996], ["N", 0.1654, 0.6601, 0.0153], ["N", 0.3326, 0.9989, 0.0136], ["N", 0.1684, 0.1662, 0.015], ["N", 0.333, 0.4986, 0.015], ["N", 0.4978, 0.8304, 0.0129], ["N", 0.4984, 0.3321, 0.0137], ["N", 0.6666, 0.6653, 0.0125], ["N", 0.8351, 0.9997, 0.0146], ["N", 0.6674, 0.1647, 0.0138], ["N", 0.8309, 0.4975, 0.0128], ["N", 0.0006, 0.8309, 0.0135], ["N", 0.9982, 0.3303, 0.0146], ["Ga", 0.1667, 0.6654, 0.0569], ["Ga", 0.3333, 0.0001, 0.0563], ["Ga", 0.1672, 0.1665, 0.057], ["Ga", 0.3337, 0.5004, 0.0569], ["Ga", 0.4995, 0.8327, 0.056], ["Ga", 0.4997, 0.3334, 0.0561], ["Ga", 0.6669, 0.6665, 0.0556], ["Ga", 0.8336, 0.0004, 0.0566], ["Ga", 0.6672, 0.1667, 0.0562], ["Ga", 0.8329, 0.4999, 0.0558], ["Ga", 0.9998, 0.8326, 0.0562], ["Ga", 0.9994, 0.3329, 0.0568], ["N", 0.0, 0.5, 0.0705], ["N", 0.1667, 0.8333, 0.0705], ["N", 0.0, 0.0, 0.0705], ["N", 0.1667, 0.3333, 0.0705], ["N", 0.3333, 0.6667, 0.0705], ["N", 0.3333, 0.1667, 0.0705], ["N", 0.5, 0.5, 0.0705], ["N", 0.6667, 0.8333, 0.0705], ["N", 0.5, 0.0, 0.0705], ["N", 0.6667, 0.3333, 0.0705], ["N", 0.8333, 0.6667, 0.0705], ["N", 0.8333, 0.1667, 0.0705], ["Ga", 0.0, 0.5, 0.1131], ["Ga", 0.1667, 0.8333, 0.1131], ["Ga", 0.0, 0.0, 0.1131], ["Ga", 0.1667, 0.3333, 0.1131], ["Ga", 0.3333, 0.6667, 0.1131], ["Ga", 0.3333, 0.1667, 0.1131], ["Ga", 0.5, 0.5, 0.1131], ["Ga", 0.6667, 0.8333, 0.1131], ["Ga", 0.5, 0.0, 0.1131], ["Ga", 0.6667, 0.3333, 0.1131], ["Ga", 0.8333, 0.6667, 0.1131], ["Ga", 0.8333, 0.1667, 0.1131], ["N", 0.1667, 0.6667, 0.127], ["N", 0.3333, 1.0, 0.127], ["N", 0.1667, 0.1667, 0.127], ["N", 0.3333, 0.5, 0.127], ["N", 0.5, 0.8333, 0.127], ["N", 0.5, 0.3333, 0.127], ["N", 0.6667, 0.6667, 0.127], ["N", 0.8333, 1.0, 0.127], ["N", 0.6667, 0.1667, 0.127], ["N", 0.8333, 0.5, 0.127], ["N", 0.0, 0.8333, 0.127], ["N", 1.0, 0.3333, 0.127], ["Ga", 0.1667, 0.6667, 0.1696], ["Ga", 0.3333, 1.0, 0.1696], ["Ga", 0.1667, 0.1667, 0.1696], ["Ga", 0.3333, 0.5, 0.1696], ["Ga", 0.5, 0.8333, 0.1696], ["Ga", 0.5, 0.3333, 0.1696], ["Ga", 0.6667, 0.6667, 0.1696], ["Ga", 0.8333, 1.0, 0.1696], ["Ga", 0.6667, 0.1667, 0.1696], ["Ga", 0.8333, 0.5, 0.1696], ["Ga", 0.0, 0.8333, 0.1696], ["Ga", 1.0, 0.3333, 0.1696], ["N", 0.0, 0.5, 0.1836], ["N", 0.1667, 0.8333, 0.1836], ["N", 0.0, 0.0, 0.1836], ["N", 0.1667, 0.3333, 0.1836], ["N", 0.3333, 0.6667, 0.1836], ["N", 0.3333, 0.1667, 0.1836], ["N", 0.5, 0.5, 0.1836], ["N", 0.6667, 0.8333, 0.1836], ["N", 0.5, 0.0, 0.1836], ["N", 0.6667, 0.3333, 0.1836], ["N", 0.8333, 0.6667, 0.1836], ["N", 0.8333, 0.1667, 0.1836], ["Ga", 0.0, 0.5, 0.2262], ["Ga", 0.1667, 0.8333, 0.2262], ["Ga", 0.0, 0.0, 0.2262], ["Ga", 0.1667, 0.3333, 0.2262], ["Ga", 0.3333, 0.6667, 0.2262], ["Ga", 0.3333, 0.1667, 0.2262], ["Ga", 0.5, 0.5, 0.2262], ["Ga", 0.6667, 0.8333, 0.2262], ["Ga", 0.5, 0.0, 0.2262], ["Ga", 0.6667, 0.3333, 0.2262], ["Ga", 0.8333, 0.6667, 0.2262], ["Ga", 0.8333, 0.1667, 0.2262], ["N", 0.1667, 0.6667, 0.2401], ["N", 0.3333, 1.0, 0.2401], ["N", 0.1667, 0.1667, 0.2401], ["N", 0.3333, 0.5, 0.2401], ["N", 0.5, 0.8333, 0.2401], ["N", 0.5, 0.3333, 0.2401], ["N", 0.6667, 0.6667, 0.2401], ["N", 0.8333, 1.0, 0.2401], ["N", 0.6667, 0.1667, 0.2401], ["N", 0.8333, 0.5, 0.2401], ["N", 0.0, 0.8333, 0.2401], ["N", 1.0, 0.3333, 0.2401], ["H", 0.3333, 1.0, 0.2623], ["H", 0.1667, 0.1667, 0.2623], ["H", 0.3333, 0.5, 0.2623], ["H", 0.5, 0.8333, 0.2623], ["H", 0.6667, 0.6667, 0.2623], ["H", 0.6667, 0.1667, 0.2623], ["H", 0.8333, 0.5, 0.2623], ["H", 0.0, 0.8333, 0.2623], ["H", 1.0, 0.3333, 0.2623], ["O", 0.4533, 0.9662, 0.6524], ["O", 0.1202, 0.2524, 0.7557], ["O", 0.8373, 0.1572, 0.6532], ["Ti", 0.5161, 0.8485, 0.6724], ["O", 0.2925, 0.0764, 0.7959], ["O", 0.8562, 0.1726, 0.9595], ["Ti", 0.7885, 0.5093, 0.6734], ["Ti", 0.8961, 0.7297, 0.9222], ["O", 0.8244, 0.6515, 0.6506], ["Ti", 0.364, 0.5078, 0.6729], ["O", 0.0823, 0.0005, 0.7606], ["O", 0.023, 0.0215, 0.9617], ["Ti", 0.0229, 0.3206, 0.9396], ["Ti", 0.7257, 0.0845, 0.7874], ["O", 0.1641, 0.3278, 0.9618], ["O", 0.6291, 0.9948, 0.6979], ["O", 0.323, 0.1607, 0.9585], ["Ti", 0.4985, 0.9313, 0.9257], ["Ti", 0.3874, 0.8768, 0.8362], ["Ti", 0.2161, 0.8984, 0.7783], ["O", 0.1743, 0.8288, 0.6515], ["O", 0.8339, 0.0096, 0.7788], ["O", 0.4846, 0.6842, 0.6962], ["B", 0.9409, 0.6639, 0.8066], ["O", 0.1189, 0.3995, 0.8117], ["Ti", 0.209, 0.3158, 0.8276], ["O", 0.8695, 0.8756, 0.9172], ["O", 0.6269, 0.3003, 0.9602], ["O", 0.327, 0.9616, 0.746], ["O", 0.7742, 0.606, 0.8953], ["O", 0.4751, 0.1456, 0.6977], ["Ti", 0.2357, 0.8846, 0.8986], ["O", 0.3814, 0.7811, 0.74], ["Ti", 0.6462, 0.799, 0.8012], ["O", 0.0774, 0.1205, 0.8164], ["O", 0.046, 0.4517, 0.7513], ["O", 0.5731, 0.3231, 0.8197], ["O", 0.1933, 0.5179, 0.6952], ["O", 0.1614, 0.0259, 0.6969], ["O", 0.8726, 0.9765, 0.7083], ["O", 0.147, 0.7379, 0.7476], ["O", 0.4597, 0.4901, 0.9603], ["O", 0.2453, 0.8626, 0.8606], ["O", 0.6715, 0.9861, 0.9116], ["O", 0.2962, 0.8276, 0.8017], ["Ti", 0.1576, 0.6448, 0.9394], ["Ti", 0.4617, 0.6805, 0.7369], ["Ti", 0.1441, 0.1233, 0.9327], ["O", 0.2714, 0.8261, 0.7003], ["O", 0.0155, 0.8022, 0.797], ["O", 0.9988, 0.1626, 0.9183], ["Ti", 0.4114, 0.1719, 0.8278], ["O", 0.8479, 0.6699, 0.9583], ["B", 0.2874, 0.8296, 0.7322], ["O", 0.0109, 0.4829, 0.9602], ["O", 0.5413, 0.6247, 0.819], ["O", 0.8316, 0.2685, 0.797], ["O", 0.313, 0.6304, 0.9593], ["O", 0.6066, 0.7446, 0.7637], ["O", 0.4947, 0.5364, 0.6484], ["O", 0.6662, 0.7267, 0.8724], ["Ti", 0.4827, 0.3071, 0.7104], ["Ti", 0.405, 0.3557, 0.8856], ["O", 0.0663, 0.7235, 0.9119], ["O", 0.3238, 0.2154, 0.8563], ["Ti", 0.8131, 0.9929, 0.9342], ["O", 0.6197, 0.304, 0.74], ["O", 0.3053, 0.1305, 0.6508], ["O", 0.3311, 0.6736, 0.6519], ["O", 0.058, 0.2344, 0.6983], ["B", 0.6873, 0.424, 0.7565], ["O", 0.5978, 0.9328, 0.8104], ["Ti", 0.9629, 0.9649, 0.797], ["O", 0.3349, 0.3345, 0.8007], ["Ti", 0.9703, 0.6275, 0.734], ["O", 0.2138, 0.3518, 0.649], ["O", 0.9674, 0.575, 0.6967], ["O", 0.625, 0.0685, 0.756], ["O", 0.6391, 0.8529, 0.649], ["O", 0.3143, 0.4411, 0.8555], ["O", 0.1759, 0.7809, 0.9633], ["Ti", 0.4792, 0.6272, 0.8618], ["O", 0.0291, 0.0633, 0.6495], ["O", 0.5775, 0.4938, 0.8624], ["O", 0.6419, 0.4678, 0.6982], ["O", 0.4826, 0.0654, 0.8395], ["O", 0.2725, 0.3052, 0.9151], ["Ti", 0.1443, 0.3894, 0.7303], ["O", 0.8305, 0.4983, 0.757], ["Ti", 0.2421, 0.2014, 0.7702], ["Ti", 0.9966, 0.4272, 0.7908], ["O", 0.4361, 0.0378, 0.9082], ["O", 0.9244, 0.761, 0.7263], ["O", 0.8094, 0.2398, 0.7112], ["O", 0.3228, 0.7813, 0.9144], ["O", 0.44, 0.553, 0.9018], ["O", 0.4979, 0.0146, 0.9598], ["Ti", 0.6272, 0.141, 0.721], ["O", 0.1725, 0.0079, 0.9096], ["O", 0.3495, 0.3493, 0.6925], ["O", 0.3275, 0.503, 0.7422], ["O", 0.4321, 0.7578, 0.8549], ["O", 0.7126, 0.3602, 0.6506], ["Ti", 0.1538, 0.6345, 0.6743], ["O", 0.3657, 0.252, 0.7431], ["O", 0.5049, 0.3025, 0.9074], ["O", 0.1472, 0.4749, 0.9183], ["O", 0.691, 0.8759, 0.961], ["O", 0.6165, 0.4749, 0.7721], ["O", 0.8053, 0.6036, 0.8165], ["B", 0.6824, 0.6132, 0.8772], ["Ti", 0.6183, 0.5008, 0.8116], ["Ti", 0.3353, 0.4885, 0.9358], ["O", 0.0041, 0.5842, 0.8053], ["Ti", 0.298, 0.9825, 0.6733], ["O", 0.8137, 0.8433, 0.8177], ["Ti", 0.1623, 0.1856, 0.6723], ["Ti", 0.8511, 0.1216, 0.69], ["O", 0.034, 0.528, 0.6477], ["Ti", 0.0061, 0.9474, 0.7216], ["Ti", 0.4829, 0.1906, 0.9384]]}, "definitions": "The barrier for holes is the channel's valence edge less the insulator's, and that for electrons is the insulator's conduction edge less the channel's. By our own rule, the glass's valence edge passes over one filled level for every 20 anions, which in oxides usually puts it 0.2 to 0.7 eV under the highest, and with nitrogen can put it further. Its conduction edge passes over up to as many empty levels that are spread over fewer than ten atoms.", "run_times": ["r²SCAN and HSE06 on the channel's crystal (4 atoms): 11 s on 16 vCPUs (Intel Xeon).", "melt, quench and vibrations of the glass with PET-MAD, 6 runs (106 atoms): 2,119 to 2,227 s each on 4 vCPUs (AMD EPYC).", "r²SCAN relaxation of the glass in the DFT code, 6 runs (106 atoms): 169 to 763 s each on 16 vCPUs (AMD EPYC, Intel Xeon).", "levels of the glass in the DFT code, once with HSE06 and twice with dielectric-dependent PBE0, 6 runs (106 atoms): 281 to 658 s each on 16 vCPUs (AMD EPYC, Intel Xeon).", "melt and quench of the insulator on the channel with PET-MAD, 10 runs (289 atoms): 703 to 2,804 s each on 16 vCPUs (AMD EPYC, Intel Xeon).", "r²SCAN relaxation of the stack in the DFT code, 10 runs (379 atoms): 392 to 1,318 s each on 16 vCPUs (AMD EPYC, Intel Xeon)."]}